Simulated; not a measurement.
{"formula": "PbTe", "space_group": "Pm-3m", "property": "phonon spectrum", "method": {"name": "harmonic phonons by finite displacements in r²SCAN+rVV10", "program": "Our DFT code for the forces and phonopy 4.13 for the interpolation, with our own scripts for the force constants and sums", "known_error": "In our tests of r²SCAN, 11 of 136 crystals with a measured structure had an imaginary mode, and in 7 crystals whose lowest mode was at 20i to 73i cm⁻¹, VASP's lay within 9 cm⁻¹ of it."}, "notes": ["The force constants are from frozen waves at 6 distinct wavevectors, on a superlattice that is at least 13 Å across.", "The electrons are smeared by 0.15 eV, which weakens any anomaly that comes from the Fermi surface.", "The zone's boundary is listed only where a wave doubles the cell.", "In a metal an imaginary mode can depend on the functional: in our test on a compound without moments, one of about 70i cm⁻¹ in r²SCAN was a real 75 in PBEsol.", "The k-points can move a metal's low modes far: in our tests a denser mesh raised one by half in one metal, and made a large imaginary one real in another.", "The dispersion's lines are in the reciprocal axes of the conventional cell, and run from Γ up to the wave that doubles the primitive cell. A point with * is interpolated, which is least sure for the lowest branches, and can make a real mode imaginary.", "A negative frequency is an imaginary one.", "The vibrations are calculated without spin–orbit coupling, which can shift them with such heavy atoms."], "caution": "Some of these results are doubtful; see the notes after them.", "values": {"has_imaginary_modes": true, "most_imaginary_frequency_cm-1": -74, "most_imaginary_at": "M", "highest_frequency_cm-1": 105, "optical_frequencies_at_gamma_cm-1": [-49, -49, -49], "frequencies_at_zone_boundary_cm-1": {"M": [-74, -38, -12, -12, 54, 54], "X": [-50, -50, 14, 14, 71, 105], "R": [46, 46, 46, 83, 83, 83]}, "dispersion_cm-1": {"(ζ, 0, 0)": {"ζ = 0": [-49, -49, -49, 0, 0, 0], "ζ = 1/8*": [-47, -47, -22, 16, 16, 40], "ζ = 1/4*": [-44, -44, 22, 22, 48, 78], "ζ = 3/8*": [-46, -46, 16, 16, 66, 99], "ζ = 1/2": [-50, -50, 14, 14, 71, 105]}, "(ζ, ζ, 0)": {"ζ = 0": [-49, -49, -49, 0, 0, 0], "ζ = 1/8*": [-46, -40, 20, 22, 26, 52], "ζ = 1/4": [-50, -25, -3, 42, 53, 81], "ζ = 3/8*": [-67, -32, -16, 39, 50, 69], "ζ = 1/2": [-74, -38, -12, -12, 54, 54]}, "(ζ, ζ, ζ)": {"ζ = 0": [-49, -49, -49, 0, 0, 0], "ζ = 1/8*": [-37, -37, 31, 32, 32, 55], "ζ = 1/4*": [12, 12, 26, 50, 55, 55], "ζ = 3/8*": [-18, 39, 39, 53, 73, 73], "ζ = 1/2": [46, 46, 46, 83, 83, 83]}}, "density_of_states": {"bin_width_cm-1": 10, "percent_of_modes": [2, 5, 9, 8, 9, 11, 9, 7, 3, 2, 0], "percent_imaginary": 34.5}, "mean_frequency_cm-1": null, "zero_point_energy_meV_per_atom": null, "vibrational_entropy_J_per_K_mol_atoms": null, "isochoric_heat_capacity_J_per_K_mol_atoms": null}, "structure": {"cell": {"a": 3.96}, "sites": [["Pb", "1a", 0, 0, 0], ["Te", "1b", 0.5, 0.5, 0.5]], "relaxed_in": "r²SCAN+rVV10", "starting_structure": "a calculated one from the Materials Project"}, "ground_state": {"method": "r²SCAN+rVV10", "program": "our DFT code", "energy_above_hull_meV_per_atom": 253, "magnetic_order": "none"}, "notes_on_the_results": {"notes": ["The imaginary modes weren't calculated again with more k-points, although too few can make one where the bands are steep.", "There are imaginary modes at 5 of the 6 wavevectors that were calculated. The lowest calculated mode is 74i cm⁻¹ at M. It has 100% of its kinetic energy on Te. Te moves furthest. So the crystal, as calculated, would distort at 0 K, unless zero-point motion prevents it. Heat can make such a structure stable, which harmonic phonons can't show.", "The sums over the modes don't count as values, since they need every mode to be real. With every imaginary mode, which is 34.5% of all, taken as a real one of the same size, the sums over the zone give a mean frequency of 44 cm⁻¹, a zero-point energy of 8.2 meV per atom, and at 298 K an entropy of 67.7 and a heat capacity of 24.8 J/(K·mol of atoms).", "The remaining notes are on the crystal's structure and ground state.", "The crystal lies 253 meV per atom above another structure of this formula, a measured one (COD 9011358) in space group Fm-3m.", "Spin–orbit coupling takes the ground state's density of states at the Fermi level from 0.58 to 0.78 per eV per atom. So large a change may come from a sharp peak, and is then unreliable."]}, "run_times": {"this_property": ["Our DFT code, r²SCAN+rVV10 single point (2 atoms, 3,456 k-points): 12 s on 4 vCPUs (AMD EPYC).", "Our DFT code, r²SCAN+rVV10 single point, 7 runs: from 18 s (2 atoms, 3,456 k-points) to 68 s (8 atoms, 864 k-points) on 16 vCPUs (AMD EPYC), summing to 4.0 min.", "phonopy, phonon spectrum and thermal properties from given force constants (2 atoms): 2 s on 4 vCPUs (Intel Xeon).", "phonopy, phonon density of states from given force constants (2 atoms): 1 s on 4 vCPUs (Intel Xeon).", "phonopy, phonon dispersion from given force constants (2 atoms): 1 s on 4 vCPUs (Intel Xeon).", "Together these used 65 vCPU-minutes."]}}